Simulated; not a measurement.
{"property": "binding energies and charge levels of a defect pair", "host": "bixbyite In₂O₃", "formula": "In2O3", "space_group": "Ia-3", "defect": "C on a site of O next to Ge on a site of In", "symbol": "C_O–Ge_In", "method": "The defects' values and the gaps are calculated by DFT, and not measured. The main ones are the hybrid HSE06's, with PBE0's and r²SCAN's beside them where those were obtained. The program is the DFT code, a plane-wave PAW code, at 420 eV, with one mean-value k-point in each supercell. In every functional the cell is held at r²SCAN's lattice, and the host's sites and the distances between them are r²SCAN's. At each charge r²SCAN relaxed many starts in the small cell (sites, bonds made or broken, spins and random moves), and the best of those in the main cell. HSE06 then relaxed the best few at the charges that might be stable, with further starts where a carrier might settle on one atom. PBE0, whose gap is wider, relaxed HSE06's lowest states again. Charged cells have Kumagai and Oba's correction (Phys. Rev. B 89, 195205), by our own code, with the static permittivity. Band edges are the perfect crystal's in the same functional, a hybrid's from a coarse mesh plus r²SCAN's change to a fine one, and they aren't shifted to the measured gap. As a check of the size, r²SCAN's lowest structures were relaxed again in the large cell. There is no spin–orbit coupling, dispersion term or vibrational energy. Each run's spin is collinear and fixed. Open shells with no net spin were tried only on dangling bonds in a covalent crystal, or where some moments had turned over by themselves. Holes on separate anions were mostly tried only with parallel spins, so their net spin is undecided.", "known_error": "Against 60 measured levels of pairs, most of them in Si and none a deep one in an oxide, this method's HSE06 missed by 0.09 eV on average and by at most 0.42, so close levels or spins may be in the wrong order, and 14 of the 60 came out metastable or at or beyond a band's edge. Against 18 measured binding energies HSE06 missed by 0.21 eV on average and by at most 0.74, nearly always binding too strongly. Other functionals' values weren't checked against measurements. Levels in wide-gap oxides and nitrides are probably less sure, since they move with the share of exact exchange. The large cell moved about 95% of r²SCAN's levels and bindings by 0.09 eV or less, though it tends to move a layered host's further. Searching 61 defects again, with three times the random moves, found a lower state in HSE06 for 5 of them, by 0.2 to 0.5 eV, and at 7 of 183 stable charges.", "definitions": "The two parts are nearest neighbours of their kinds of site, and an interstitial lies beside its partner or on an atom beside it. A binding energy is the separate parts' energy less the pair's, so it's positive where they attract. At a fixed charge the parts share it in the cheapest way that their counted states allow, which may leave a hole (h⁺) or an electron (e⁻) to the crystal. At a given Fermi level each has its own stable charge, and electrons come and go at that level. A neutral defect is the lowest of its neutral state and its charged ones with their carriers given to the crystal, at the band's edge or self-trapped. Each charge has the lowest sites, shape and spin that were found for it, so a level may join states on unlike sites. Levels are thermodynamic. Stable charges, structures and unlabelled values are HSE06's. A level at or just beyond an edge is of a localised state, and may lie inside the real gap, above all where HSE06's is too narrow. Another functional's values are for the same charges, from its own valence band, and may lie outside its own gap. They're left out where no such state was obtained in it, or its lowest isn't counted. A state isn't counted if a carrier has over 30% of its weight spread on the far half of the atoms, so shallow, hydrogen-like levels are missing, and such a donor or acceptor shows as charged across the gap. Nor is one in which the host breaks down at an extreme charge, by joining its anions with more holes than the parts bring or by further atoms leaving their sites, though most that have a milder charge's shape do count, as do most pairs with v_O at +2. Such states weren't searched in full. A state's energy is its cell's less the perfect cell's, with its electrons exchanged at the valence band's top and no reservoir for its atoms. Its nearest atoms are in Å from its middle. An atom's moment is the spin in its share of the cell, which can be a neighbour's dangling bond's. A small v is a vacancy.", "notes_with_values_in_HSE06_unless_they_name_another_method": ["Some of these results are doubtful; see the notes after them."], "band_gap_eV": {"HSE06": 2.6, "PBE0": 3.3, "r2SCAN": 1.66}, "binding_energies": {"at_fixed_charge": [{"reaction": "C_O(+6) + Ge_In(+1) → C_O–Ge_In(+7)", "binding_eV": {"HSE06": -1.33, "PBE0": -1.33, "r2SCAN": -1.46, "r2SCAN_in_the_large_cell": -1.52}}, {"reaction": "C_O(+4) + Ge_In(+1) → C_O–Ge_In(+5)", "binding_eV": {"HSE06": -0.37, "PBE0": -0.37, "r2SCAN": -0.65, "r2SCAN_in_the_large_cell": -0.66}}, {"reaction": "C_O(+2) + Ge_In(+1) → C_O–Ge_In(+3)", "binding_eV": {"HSE06": 1.0, "PBE0": 1.02, "r2SCAN": 0.95}}], "by_fermi_level_in_HSE06": [{"fermi_level": "the host's own trapped hole's", "reaction": "C_O(+6) + Ge_In(+1) → C_O–Ge_In(+7)", "binding_eV": {"HSE06": -1.33}}, {"fermi_level": "mid-gap", "reaction": "C_O(+6) + Ge_In(+1) + 2 e⁻ → C_O–Ge_In(+5)", "binding_eV": {"HSE06": -0.45}}, {"fermi_level": "the conduction band's bottom", "reaction": "C_O(+2) + Ge_In(+1) → C_O–Ge_In(+3)", "binding_eV": {"HSE06": 1.0}}], "between_neutral_defects_in_HSE06": {"binding_eV": {"HSE06": 1.0}, "with_their_carriers_in_the_crystal": ["C_O–Ge_In(+3)", "C_O(+2)", "Ge_In(+1)"]}}, "stable_charges_in_HSE06": [7, 5, 3], "charge_transition_levels": [{"transition": "(+7/+5)", "above_valence_band_eV": {"HSE06": 0.86, "PBE0": 1.24, "r2SCAN": -0.02, "r2SCAN_in_the_large_cell": -0.02}, "below_conduction_band_in_HSE06_eV": 1.74}, {"transition": "(+5/+3)", "above_valence_band_eV": {"HSE06": 1.55, "PBE0": 1.93, "r2SCAN": 0.66, "r2SCAN_in_the_large_cell": 0.71}, "below_conduction_band_in_HSE06_eV": 1.05}], "levels_of_metastable_charges_between": [{"transition": "(+7/+6)", "above_valence_band_eV": {"HSE06": 1.22, "r2SCAN": 0.19}, "below_conduction_band_in_HSE06_eV": 1.38}, {"transition": "(+6/+5)", "above_valence_band_eV": {"HSE06": 0.5, "r2SCAN": -0.23}, "below_conduction_band_in_HSE06_eV": 2.1}, {"transition": "(+5/+4)", "above_valence_band_eV": {"HSE06": 1.81, "r2SCAN": 0.82}, "below_conduction_band_in_HSE06_eV": 0.8}, {"transition": "(+4/+3)", "above_valence_band_eV": {"HSE06": 1.3, "r2SCAN": 0.5}, "below_conduction_band_in_HSE06_eV": 1.3}], "levels_at_or_just_beyond_an_edge_in_HSE06": [{"transition": "(+3/0)", "above_valence_band_eV": {"HSE06": 2.71, "PBE0": 3.1, "r2SCAN": 1.83, "r2SCAN_in_the_large_cell": 1.84}, "below_conduction_band_in_HSE06_eV": -0.11, "below_conduction_band_in_PBE0_eV": 0.21}], "parts_alone": {"C_O": {"stable_charges_in_HSE06": [6, 4, 2], "charge_transition_levels": [{"transition": "(+6/+4)", "above_valence_band_eV": {"HSE06": 1.34, "PBE0": 1.72, "r2SCAN": 0.39, "r2SCAN_in_the_large_cell": 0.41}, "below_conduction_band_in_HSE06_eV": 1.26}, {"transition": "(+4/+2)", "above_valence_band_eV": {"HSE06": 2.24, "PBE0": 2.63, "r2SCAN": 1.45}, "below_conduction_band_in_HSE06_eV": 0.36}], "levels_of_metastable_charges_between": [{"transition": "(+6/+5)", "above_valence_band_eV": {"HSE06": 1.45, "PBE0": 1.84, "r2SCAN": 0.59, "r2SCAN_in_the_large_cell": 0.53}, "below_conduction_band_in_HSE06_eV": 1.16}, {"transition": "(+5/+4)", "above_valence_band_eV": {"HSE06": 1.24, "PBE0": 1.6, "r2SCAN": 0.19, "r2SCAN_in_the_large_cell": 0.3}, "below_conduction_band_in_HSE06_eV": 1.36}, {"transition": "(+3/+2)", "above_valence_band_eV": {"HSE06": 1.51, "r2SCAN": 0.74}, "below_conduction_band_in_HSE06_eV": 1.1}], "levels_at_or_just_beyond_an_edge_in_HSE06": [{"transition": "(+2/-1)", "above_valence_band_eV": {"HSE06": 2.73, "PBE0": 3.11, "r2SCAN": 1.87}, "below_conduction_band_in_HSE06_eV": -0.13, "below_conduction_band_in_PBE0_eV": 0.19}]}, "Ge_In": {"stable_charges_in_HSE06": [1], "charge_transition_levels": []}}, "states": [{"method": "HSE06", "charge": 7, "stable_for_fermi_levels_eV": [0.0, 0.86], "net_spin_μB": 0, "structure": "One O lies between the sites, with 1 C at 1.44 Å, 1 Ge at 1.88 Å, 5 O at 2.23 to 2.74 Å and 2 In at 2.27 to 2.82 Å. One C lies between the sites, with 4 O at 1.36 to 1.44 Å. One Ge lies 0.54 Å from a 6-fold site of In, with 4 O at 1.73 to 1.88 Å. A 4-fold site of O is empty, 1.97 Å from the O, 2.48 Å from the C and 2.74 Å from the Ge. A 4-fold site of O is empty, 1.10 Å from the O, 2.28 Å from the C and 2.35 Å from the Ge. The two empty sites are 2.81 Å apart. Of the host's other atoms, these have drawn apart: In–O from 2.23 to 3.12 Å and O–In from 2.21 to 3.18 Å.", "energy_eV": {"HSE06": 1613.819}, "of_which_Kumagai_Oba_correction_eV": 6.399, "nearest_atoms": ["O 0.24 0.20 -0.17", "C -0.23 1.30 0.63", "Ge 0.40 -1.31 0.94", "O -0.98 0.80 1.65", "O 0.80 2.08 1.09", "O -1.02 2.04 -0.22", "O -0.96 -2.12 1.65", "O 1.19 -2.36 -0.19", "O 1.47 -0.40 2.03", "In -0.36 1.15 -2.13", "In -2.66 -1.56 -2.37", "In 2.75 1.09 0.77", "In -2.92 1.25 0.75", "In 2.73 -1.63 -1.64", "O -1.18 -0.32 -3.26", "O 3.78 -0.31 -0.31", "O -3.37 -2.37 -0.62", "In 0.31 1.04 3.43", "O 1.25 2.02 -2.91", "In 0.02 4.17 0.66"], "next_state_found": {"method": "HSE06", "higher_by_eV": {"HSE06": 0.24}, "net_spin_μB": 0, "structure": "One C lies between the sites, with 3 O at 1.27 to 1.28 Å. One Ge lies 0.44 Å from a 6-fold site of In, with 4 O at 1.74 to 1.82 Å. A 4-fold site of O is empty, 2.87 Å from the C and 2.61 Å from the Ge. Those two atoms are 3.14 Å apart. Of the host's other atoms, these have drawn apart: In–O from 2.23 to 2.95 Å, O–In from 2.21 to 3.22 Å and O–In from 2.21 to 3.00 Å."}}, {"method": "HSE06", "charge": 6, "stable_for_fermi_levels_eV": null, "net_spin_μB": 1, "structure": "One C lies between the sites, with 3 O at 1.26 to 1.29 Å. One Ge lies 0.45 Å from a 6-fold site of In, with 4 O at 1.74 to 1.82 Å. A 4-fold site of O is empty, 2.99 Å from the C and 2.61 Å from the Ge. Those two atoms are 3.19 Å apart. Of the host's other atoms, these have drawn apart: O–In from 2.21 to 3.29 Å and O–In from 2.21 to 3.01 Å. Its largest moments, in μB, are 0.28 on In.", "energy_eV": {"HSE06": 1615.041}, "of_which_Kumagai_Oba_correction_eV": 4.717}, {"method": "HSE06", "charge": 5, "stable_for_fermi_levels_eV": [0.86, 1.55], "net_spin_μB": 0, "structure": "One O lies between the sites, with 1 C at 1.39 Å, 2 In at 2.14 to 2.47 Å and 2 O at 2.27 to 2.34 Å. One C lies between the sites, with 3 O at 1.39 to 1.41 Å and 1 Ge at 1.91 Å. One Ge lies 0.70 Å from a 6-fold site of In, with 3 O at 1.77 Å and 1 C at 1.91 Å. A 4-fold site of O is empty, 1.02 Å from the O, 1.74 Å from the C and 2.57 Å from the Ge. A 4-fold site of O is empty, 2.06 Å from the O, 2.97 Å from the C and 4.50 Å from the Ge. The two empty sites are 2.96 Å apart. Of the host's other atoms, these have drawn apart: O–In from 2.14 to 2.78 Å.", "energy_eV": {"HSE06": 1615.543}, "of_which_Kumagai_Oba_correction_eV": 3.242, "nearest_atoms": ["O 0.30 -0.56 -0.17", "C -0.04 0.32 0.85", "Ge -0.19 2.19 0.49", "O -1.24 0.02 1.50", "O 0.98 0.31 1.82", "O 1.30 2.89 -0.18", "O -0.92 2.97 1.91", "O -1.35 2.67 -0.76", "In -0.04 -0.92 -2.25", "In 2.55 -0.84 0.83", "In -2.75 -1.35 0.84", "In 2.25 1.68 -1.85", "In -2.32 -3.68 -1.84", "In 0.04 -3.75 0.90", "O 3.46 0.54 -0.61", "O -1.49 -2.17 -3.11", "O -3.62 -2.53 -0.66", "O 1.41 0.27 -3.21", "O -1.41 -2.61 2.01", "In -0.08 -1.23 3.05", "O -1.44 -4.77 -0.23", "O 1.41 -2.36 1.82", "In -0.01 4.31 -1.58", "In -2.68 3.88 0.68"], "next_state_found": {"method": "HSE06", "higher_by_eV": {"HSE06": 0.24}, "net_spin_μB": 0, "structure": "One C lies between the sites, with 2 O at 1.26 to 1.30 Å and 1 In at 2.26 Å. One Ge lies 0.40 Å from a 6-fold site of In, with 5 O at 1.75 to 2.18 Å. A 4-fold site of O is empty, 2.12 Å from the C and 2.42 Å from the Ge. Those two atoms are 2.97 Å apart. Of the host's other atoms, these have drawn apart: In–O from 2.18 to 3.01 Å and In–O from 2.23 to 3.05 Å."}}, {"method": "HSE06", "charge": 4, "stable_for_fermi_levels_eV": null, "net_spin_μB": 1, "structure": "One C lies between the sites, with 2 O at 1.33 to 1.37 Å and 1 Ge at 1.89 Å. One Ge lies 0.71 Å from a 6-fold site of In, with 3 O at 1.73 to 1.79 Å and 1 C at 1.89 Å. A 4-fold site of O is empty, 1.96 Å from the C and 2.61 Å from the Ge. Those two atoms are 1.89 Å apart. Its largest moments, in μB, are 0.53 on C, 0.14 on O and 0.13 on O.", "energy_eV": {"HSE06": 1617.348}, "of_which_Kumagai_Oba_correction_eV": 2.099}, {"method": "HSE06", "charge": 3, "stable_for_fermi_levels_eV": [1.55, 2.6], "net_spin_μB": 0, "structure": "One C lies between the sites, with 2 O at 1.27 to 1.28 Å and 1 Ge at 1.97 Å. One Ge lies 0.93 Å from a 6-fold site of In, with 2 O at 1.87 to 1.90 Å and 1 C at 1.97 Å. A 4-fold site of O is empty, 2.92 Å from the C and 1.71 Å from the Ge. Those two atoms are 1.97 Å apart.", "energy_eV": {"HSE06": 1618.651}, "of_which_Kumagai_Oba_correction_eV": 1.148, "nearest_atoms": ["C -1.11 -0.12 -1.09", "Ge 0.36 -0.65 0.11", "O -1.54 1.05 -1.31", "O -1.68 -1.09 -1.69", "O 1.04 -1.87 -1.13", "O -1.03 -1.60 0.98", "In 2.35 -0.09 2.33", "In -0.29 2.30 2.40", "In 2.06 2.27 -0.32", "O 1.26 0.92 -1.74", "O 1.10 1.21 3.57", "In -2.97 0.12 -2.97", "O 3.39 1.19 0.89", "O 1.16 3.40 1.30"], "next_state_found": {"method": "HSE06", "higher_by_eV": {"HSE06": 0.06}, "net_spin_μB": 0, "structure": "One C lies 0.96 Å from a 6-fold site of In, with 3 O at 1.40 to 1.42 Å and 1 Ge at 1.95 Å. One Ge lies between the sites, with 2 O at 1.86 to 1.88 Å and 1 C at 1.95 Å. A 4-fold site of O is empty, 2.80 Å from the C and 1.73 Å from the Ge. Those two atoms are 1.95 Å apart. Of the host's other atoms, these have drawn apart: In–O from 2.18 to 3.06 Å."}}, {"method": "HSE06", "charge": 2, "stable_for_fermi_levels_eV": null, "net_spin_μB": 1, "structure": "One C lies between the sites, with 1 O at 1.36 Å, 1 Ge at 1.92 Å and 1 In at 2.50 Å. One Ge lies 0.40 Å from a 6-fold site of In, with 4 O at 1.85 to 1.98 Å and 1 C at 1.92 Å. A 4-fold site of O is empty, 1.18 Å from the C and 2.36 Å from the Ge. Those two atoms are 1.92 Å apart. Its largest moments, in μB, are 0.63 on C and 0.14 on O.", "energy_eV": {"HSE06": 1621.393}, "of_which_Kumagai_Oba_correction_eV": 0.484}, {"method": "HSE06", "charge": 1, "stable_for_fermi_levels_eV": null, "net_spin_μB": 0, "structure": "One C lies between the sites, with 1 O at 1.47 Å, 1 Ge at 1.90 Å and 2 In at 2.36 to 2.37 Å. One Ge lies 0.32 Å from a 6-fold site of In, with 4 O at 1.87 to 2.03 Å and 1 C at 1.90 Å. A 4-fold site of O is empty, 1.07 Å from the C and 2.26 Å from the Ge. Those two atoms are 1.90 Å apart.", "energy_eV": {"HSE06": 1624.035}, "of_which_Kumagai_Oba_correction_eV": 0.11}, {"method": "HSE06", "charge": 0, "stable_for_fermi_levels_eV": null, "net_spin_μB": 1, "structure": "One C lies 0.36 Å from a 4-fold site of O, with 1 Ge at 1.94 Å, 3 In at 2.22 to 2.42 Å and 1 O at 2.74 Å. One Ge lies on a 6-fold site of In, with 3 O at 1.85 to 1.87 Å and 1 C at 1.94 Å. Those two atoms are 1.94 Å apart. Its largest moments, in μB, are 0.72 on C.", "energy_eV": {"HSE06": 1626.79}, "of_which_Kumagai_Oba_correction_eV": 0}, {"method": "HSE06", "charge": -1, "stable_for_fermi_levels_eV": null, "net_spin_μB": 0, "structure": "One C lies 0.30 Å from a 4-fold site of O, with 1 Ge at 1.92 Å and 3 In at 2.17 to 2.20 Å. One Ge lies on a 6-fold site of In, with 3 O at 1.86 to 1.89 Å and 1 C at 1.92 Å. Those two atoms are 1.92 Å apart.", "energy_eV": {"HSE06": 1629.674}, "of_which_Kumagai_Oba_correction_eV": 0.176}], "search": {"charges_tried": [-3, -2, -1, 0, 1, 2, 3, 4, 5, 6, 7, 8], "r2SCAN_relaxations_in_the_small_cell": 609, "r2SCAN_relaxations_in_the_main_cell": 71, "HSE06_relaxations": 36}, "host_crystal": {"lattice": "relaxed in r²SCAN", "primitive_cell_Å": ["5.0785 5.0785 5.0785", "5.0785 -5.0785 -5.0785", "-5.0785 5.0785 -5.0785"], "atoms_Å": ["In 0.0000 0.0000 0.0000", "In 0.0000 5.0785 0.0000", "In 0.0000 0.0000 -5.0785", "In 5.0785 0.0000 0.0000", "In -2.1945 5.0785 -2.5393", "In 7.2731 0.0000 -2.5393", "In 2.1945 0.0000 -2.5393", "In 2.8840 5.0785 -2.5393", "In 2.5393 2.8840 0.0000", "In 2.5393 2.1945 -5.0785", "In 7.6178 2.1945 0.0000", "In -2.5393 2.8840 -5.0785", "In 0.0000 2.5393 -7.2731", "In 5.0785 2.5393 2.1945", "In 5.0785 2.5393 -2.8840", "In 0.0000 2.5393 -2.1945", "O 0.9685 1.4232 -3.7361", "O 4.1100 3.6553 -1.3424", "O -0.9685 3.6553 -3.7361", "O 6.0471 1.4232 -1.3424", "O 0.9685 8.7339 -1.3424", "O 4.1100 -3.6553 -3.7361", "O -0.9685 6.5017 -1.3424", "O 6.0471 -1.4232 -3.7361", "O 1.3424 6.0471 -3.6553", "O 3.7361 -0.9685 -1.4232", "O 1.3424 4.1100 -1.4232", "O 3.7361 0.9685 -3.6553", "O 3.7361 6.0471 3.6553", "O 1.3424 -0.9685 -8.7339", "O 3.7361 4.1100 1.4232", "O 1.3424 0.9685 -6.5017", "O 1.4232 6.4210 0.9685", "O 3.6553 -1.3424 -6.0471", "O 3.6553 6.4210 -0.9685", "O 1.4232 -1.3424 -4.1100", "O 3.6553 3.7361 -4.1100", "O 1.4232 1.3424 -0.9685", "O 1.4232 3.7361 -6.0471", "O 3.6553 1.3424 0.9685"], "static_permittivity_in_r2SCAN_xx_yy_zz": [10.5, 10.5, 10.5], "supercells": {"small": {"atoms": 80, "nearest_image_Å": 10.2}, "main": {"atoms": 160, "nearest_image_Å": 14.4, "matrix": [[-1, 1, 0], [-1, -1, -2], [-1, -2, -1]], "k_point": [-0.02, 0.52, -0.25]}, "large": {"atoms": 320, "nearest_image_Å": 17.6}}}, "notes_on_the_results": {"notes_with_values_in_HSE06_unless_they_name_another_method": ["C_O–Ge_In(+7) has more of the host's atoms off their sites than at -1, so its further carriers may be held by the rearranged host as much as by the defect.", "C_O–Ge_In(+7) has a charge correction of 6.4 eV, so its energy is less sure.", "C_O–Ge_In(+7) fits a point charge poorly, so its correction may be off by 0.3 eV, by a rough estimate.", "C_O–Ge_In(+5) has more of the host's atoms off their sites than at -1, so its further carriers may be held by the rearranged host as much as by the defect.", "C_O–Ge_In(+5) has a charge correction of 3.2 eV, so its energy is less sure.", "C_O–Ge_In(+5) fits a point charge poorly, so its correction may be off by 0.2 eV, by a rough estimate.", "C_O(+6) moves, in r²SCAN, by -0.20 eV in the large cell, so its energy isn't converged with the size.", "C_O(+6) has a charge correction of 5.0 eV, so its energy is less sure.", "C_O(+6) fits a point charge poorly, so its correction may be off by 0.3 eV, by a rough estimate.", "C_O(+4) has a state in which atoms of the host have joined or left their sites, which isn't counted, whether the host or a guest holds the further holes. It would lie under the less positive charges for a Fermi level below 2.35 eV. The state that is given lies 0.23 eV above it.", "In HSE06 the host traps a hole by itself, 0.11 eV from the band's edge, so a further one that a defect holds no more than 0.05 eV deeper isn't counted."]}, "run_times": ["search of many r²SCAN relaxations, four at a time, in the small cell, 16 runs (80 atoms): 409 to 1,896 s each on 16 vCPUs (AMD EPYC).", "r²SCAN relaxation, in the main cell, 80 runs: 64 to 397 s each on 8 vCPUs (AMD EPYC, Intel Xeon).", "HSE06 band edges, in the primitive cell (40 atoms): 15 s on 32 vCPUs (AMD EPYC).", "r²SCAN band edges, in the primitive cell, 2 runs (40 atoms): 7 to 12 s each on 32 vCPUs (AMD EPYC).", "HSE06 relaxation, in the main cell, 37 runs: 6 to 20 s each on one H100.", "r²SCAN relaxation, in the large cell: 54 s on 32 vCPUs (AMD EPYC).", "r²SCAN relaxation, in the large cell, 6 runs: 7 to 10 s each on one H100.", "PBE0 relaxation, in the main cell, 7 runs: 6 to 10 s each on one H100.", "PBE0 band edges, in the primitive cell (40 atoms): 12 s on 32 vCPUs (AMD EPYC)."]}